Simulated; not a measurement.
{"formula": "SrZnIn", "space_group": "Pnma", "property": "optical response and colour of a metal", "method": {"name": "r²SCAN", "program": "dft", "known_error": "In our tests on 21 metals, its reflectance near 633 nm missed the measured one by 4 percentage points in the median, but by 19 to 28 in copper, TiN and AuAl₂, and in an earlier test by 38 in VN."}, "notes": ["The spectrum is that of independent particles, without local fields or spin–orbit coupling. The free electrons' damping isn't calculated, but taken as 0.1 eV. The transitions between bands are smeared by 0.1 eV, and their lifetimes, which would smooth peaks and dips, are left out.", "A reflectance is a flat surface's at normal incidence, and the colour is that of its mirror reflection in daylight. They and ε are means over polarisations. The film is free-standing and has that mean ε, and the sunlight is AM1.5G. The sphere is far smaller than the wavelength, and a value for a range is a mean over photon energy. The dip is the lowest clear local minimum from 390 to 750 nm, and its place is only rough.", "The lowest plasmon is taken as the first energy at which ε₁ rises through zero with an ε₂ under 2, or under 5 if that zero is sharp. The strongest peak of energy loss can lie far higher. Over 8 eV ε₁ often grazes zero, so the plasmon can be many eV wide, and another zero could have counted. Its energy hasn't been tested against measurement."], "values": {"unscreened_plasma_energy_of_free_electrons_eV": 3.53, "least_unscreened_plasma_energy_over_polarisations_eV": 2.89, "polarisation_of_plasmon_and_onset": "along b", "lowest_plasmon_eV": 10.92, "interband_onset_eV": null, "reflectance_percent": {"450 nm": 52, "550 nm": 61, "633 nm": 61, "650 nm": 60}, "permittivity_at_633_nm": {"ε1": -4.1, "ε2": 27}, "dip_in_reflectance": {"wavelength_nm": 440, "reflectance_percent": 50}, "interband_ε2": {"0.5 eV": 29, "0.75 eV": 30, "1 eV": 30, "1.25 eV": 21, "1.5 eV": 23, "2 eV": 25, "3 eV": 12, "5 eV": 4.0}, "plasmonic_quality_−ε1/ε2_at_633_nm": 0.15, "colour_CIELAB": {"L*": 82, "a*": -2, "b*": 8, "C*": 8}, "sunlight_absorbed_by_an_opaque_piece_percent": 42, "daylight_through_a_10_nm_film_percent": 23, "width_of_hyperbolic_range_eV": 0.0, "absorption_of_a_small_sphere_in_water_um2_per_um3": {"400 to 700 nm": 18, "700 to 1350 nm": 5.1}, "mean_interband_ε2_from_800_to_2500_nm": 27}, "structure": {"cell": {"a": 7.918, "b": 4.833, "c": 8.309}, "sites": [["Sr", "4c", 0.0059, 0.25, 0.2056], ["Zn", "4c", 0.306, 0.25, 0.9142], ["In", "4c", 0.1909, 0.25, 0.5852]], "relaxed_in": "r²SCAN", "starting_structure": "a calculated one from the Open Quantum Materials Database"}, "ground_state": {"method": "r²SCAN", "program": "dft", "energy_above_hull_meV_per_atom": 4, "magnetic_order": "none"}, "notes_on_the_results": {"notes": ["The free electrons' plasma energy is 3.53 eV (2.9 along a, 4.1 along b and 3.5 along c). The plasmon is given for light polarised along b, where the crystal conducts best. That polarisation's ε₁ first rises through zero at 2.78 eV, but with an ε₂ of 11 that is too damped to count as a plasmon. The lowest zero that is sharp, or has little loss, is the plasmon at 10.92 eV.", "Up to 8 eV, the mean ε₂ of the transitions between bands has local peaks of 31 at 0.7 eV and 27 at 1.8 eV. For light polarised along b, the ε₂ of the transitions between bands is already over 1 at 0.3 eV, the lowest energy that is looked at, so no onset is given. A clear window, in which it stays under 1 just above the plasmon, is looked for only where the plasmon lies under 5 eV.", "At 633 nm, depending on the polarisation, it reflects 60% along a, 61% along b and 63% along c, a contrast of 3 points.", "The absorption of a small sphere of it in water has no strong, clear peak between 0.5 and 5 eV, but rises to 128 μm² per μm³ by 5 eV. The sphere's plasmon needs ε₁ near −3.5 and a small ε₂.", "From 0.58 eV to 1.90 eV, ε₁ is negative for one polarisation and positive for another, and that is the widest of several such stretches. But to count as hyperbolic it has to be larger in size than ε₂ in both, and no such range is 0.05 eV wide. Within that stretch it comes nearest at 1.28 eV, where ε is 14 + 17i along a, −7.1 + 25i along b and −0.16 + 20i along c."]}, "run_times": {"this_property": ["r²SCAN single point with independent-particle optics (12 atoms, 180 k-points, 45-point k-mesh for the optics, 180 bands, k·p interpolation between the k-points): 2.0 min on 4 vCPUs (AMD EPYC)."]}}